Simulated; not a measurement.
{"formula": "Ni6OF11", "space_group": "P1", "property": "orbital make-up of the electronic states", "method": {"name": "r²SCAN+U (U = 2.4 eV on Ni), with Löwdin's projections of the states", "program": "our DFT code", "known_error": "In our tests on eleven compounds of Cr to Ni, VASP's U, which acts on other orbitals than our DFT code's, gave the d states 1 to 9 points more of the valence edge, in one made the lowest empty state another band's, and moved the d states' centre up by up to 0.4 eV and the anion's p down by up to 0.6 in the five where those were compared, while another choice of orbitals often changes a share by 10 to 60% of itself."}, "notes": ["Our DFT code projects the states on free atoms' orbitals, made orthogonal by Löwdin's method, and our own script averages over energy, so counts and shares are approximate.", "A shell's centre is the mean energy of the middle 80% of its filled states, over all its element's atoms, and its marks are the means around their 10% and 90% points. Its count includes its share of the bonds, so a formally empty shell has one too.", "What a shell has below the lowest energy that is counted, as in the 2s bands of N, O and F, is left out, so its count can be short.", "Energies are from the valence-band top, and states are counted down to −12 eV. A shell may have gaps between its marks, so its centre is a mean and needn't be a level. Weight in a distant band can pull a mark far out, and the centre too.", "The U lowers the filled states of the shell that it acts on and raises the empty ones, so these figures depend on its size.", "The shares of the highest filled and the lowest empty state are means over any states that are degenerate with them. Those within 0.3 eV can differ, since a flatter band nearby can outweigh that state.", "The rest of the states lies in shells that aren't named, such as most elements' outer s, or in no orbital, as between the atoms. Most metals' empty p shells aren't projected on, so their neighbours' counts and shares take in part of that weight.", "The remaining notes are on the crystal's structure and ground state.", "In our tests on five chlorides and bromides, the gap in r²SCAN with a U was up to 1.5 eV too narrow. We have tested no fluoride, whose gap may be several eV too narrow.", "r²SCAN+U can choose the wrong magnetic order, or give one to a crystal that really has none."], "structure": {"cell": {"a": 4.657, "b": 5.569, "c": 7.704, "alpha": 86.16, "beta": 89.64, "gamma": 89.5}, "sites": [["Ni", "1a", 0, 0, 0], ["Ni", "1a", 0.0008, 0.6644, 0.3301], ["Ni", "1a", 0.0113, 0.326, 0.6612], ["Ni", "1a", 0.4919, 0.1667, 0.3393], ["Ni", "1a", 0.4949, 0.8405, 0.6634], ["Ni", "1a", 0.5042, 0.4976, 0.996], ["O", "1a", 0.305, 0.1289, 0.5644], ["F", "1a", 0.1958, 0.2989, 0.8976], ["F", "1a", 0.1996, 0.6302, 0.5628], ["F", "1a", 0.1984, 0.9633, 0.2309], ["F", "1a", 0.3047, 0.4647, 0.2286], ["F", "1a", 0.3044, 0.7972, 0.8977], ["F", "1a", 0.6942, 0.1989, 0.1045], ["F", "1a", 0.699, 0.5343, 0.7607], ["F", "1a", 0.7023, 0.8676, 0.4323], ["F", "1a", 0.8025, 0.0351, 0.7684], ["F", "1a", 0.805, 0.6996, 0.0975], ["F", "1a", 0.8046, 0.3672, 0.4321]], "relaxed_in": "r²SCAN+U (U = 2.4 eV on Ni)", "starting_structure": "a calculated one from the Materials Project"}, "values": {"filled_shells": {"Ni 3d": {"electrons_per_atom": 8.1, "centre_eV": -2.1, "lower_mark_eV": -5.2, "upper_mark_eV": -0.6}, "O 2p": {"electrons_per_atom": 4.8, "centre_eV": -2.8, "lower_mark_eV": -5.5, "upper_mark_eV": -0.4}, "F 2p": {"electrons_per_atom": 5.7, "centre_eV": -3.6, "lower_mark_eV": -5.6, "upper_mark_eV": -1.2}}, "shares_within_0.3_eV_of_the_valence_band_top_percent": {"Ni 3d": 43, "O 2p": 29, "F 2p": 25, "the rest": 2}, "shares_within_0.3_eV_of_the_conduction_band_bottom_percent": {"O 2p": 74, "Ni 3d": 22, "F 2p": 2, "the rest": 2}, "shares_of_the_highest_filled_state_percent": {"Ni 3d": 45, "O 2p": 28, "F 2p": 25, "the rest": 2}, "shares_of_the_lowest_empty_state_percent": {"O 2p": 74, "Ni 3d": 21, "F 2p": 3, "the rest": 2}}, "ground_state": {"method": "r²SCAN+U", "program": "our DFT code", "energy_above_hull_meV_per_atom": 34, "magnetic_order": "antiferromagnetic"}, "run_times": {"this_property": ["Our DFT code, r²SCAN+U single point with density of states (36 atoms, 72 k-points, 480-point k-mesh for the density of states, spin-polarised): 12 min on 16 vCPUs (AMD EPYC)."]}}